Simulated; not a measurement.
{"formula": "KCaPmBr6", "space_group": "P-31c", "property": "band gap", "method": {"name": "HSE06, without phonons or spin–orbit coupling", "program": "our DFT code"}, "notes": ["Real 4f levels can lie within the gap, and absorb light below it.", "The remaining notes are on the crystal's structure and ground state.", "Pm is calculated as trivalent, with its 4f electrons held in the core, so their moment and levels are left out. Its PAW file is pslibrary's, regenerated with an added f projector that was set by agreement with VASP."], "structure": {"cell": {"a": 7.436, "c": 13.595}, "sites": [["K", "2b", 0, 0, 0], ["Ca", "2c", "1/3", "2/3", 0.25], ["Pm", "2d", "2/3", "1/3", 0.25], ["Br", "12i", 0.001, 0.3671, 0.6293]], "relaxed_in": "r²SCAN+rVV10", "starting_structure": "a calculated one from the Alexandria database"}, "values": {"band_gap_eV": 5.48, "gap_type": "indirect", "valence_top_at": "Γ", "conduction_bottom_at": "M", "least_direct_gap_eV": 5.55, "least_direct_gap_at": "M"}, "ground_state": {"method": "r²SCAN+rVV10", "program": "our DFT code", "energy_above_hull_meV_per_atom": 36, "band_gap_eV": 4.74, "magnetic_order_without_4f_moments": "none"}, "notes_on_the_results": {"on_the_method": {"known_error": "In our tests on ten ionic halides to which it gave 4 to 6 eV, HSE06 was 1.1 to 2.6 eV narrower than the measured band gap."}}, "run_times": {"this_property": ["Our DFT code, HSE06 single point with band energies (18 atoms, 12 k-points, bands at 3 k-points): 4.5 min on 16 vCPUs (Intel Xeon)."]}}